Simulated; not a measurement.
{"material": "amorphous Hf₀.₇Sm₀.₃O₁.₈₅ on GaN", "family": "amorphous insulators on GaN and silicon carbide", "design": {"channel": "GaN", "host": "Hf", "guest": "Sm", "share": 0.3, "nitrogen": 0}, "what": "one periodic stack of amorphous Hf₀.₇Sm₀.₃O₁.₈₅ and GaN(0001), with two interfaces", "formula": "Ga120Hf24Sm10H18N120O72", "method": "Quenched from the melt with the learned potential PET-MAD, and partly relaxed in r²SCAN (our DFT code) with the channel's inner planes held. The barriers use this stack's line-up, HSE06 edges for the channel, and dielectric-dependent PBE0 edges for the vibrating glass. The channel is two mirrored halves, whose backs are capped with hydrogen and face each other across a gap.", "check_against_measurements": {"summary": "Barriers for holes were compared with 18 photoemission values from three groups, mostly of simple oxides on GaN. A change of insulator within one group's values was 0.63 eV off, against 1.03 eV for predicting no change, but among the metal oxides alone it was hardly better than predicting no change. Barriers for electrons failed the same check (1.6 eV off, no better than no change), and oxynitrides, the interface's own dipole and the other properties are unchecked.", "properties": {"barrier for holes": {"bar": "missed, with an error in a change of 0.63 eV, where 0.5 was allowed and predicting no change gives 1.03", "least_change_taken_as_resolved": "0.65 eV"}}, "failed": {"barrier for electrons": "an error in a change of 1.63 eV, against a bar of 0.50 and 1.60 for predicting no change"}}, "known_limit": "Against 12 measured cases on GaN and SiC, ten of this method's conduction edges were within about 0.8 eV, as often high as low. MgO's was about 3 eV too low, and that of an oxide of Al and Ti 1.5 eV too high. So a change in the barrier for electrons between insulators was no better than predicting none. Where our DFT code holds a lanthanide's 4f shell in the core, it uses pslibrary's PAW files with an added f projector. That projector was set by agreement with VASP, so a repeat in VASP isn't wholly independent.", "caveats": ["The learned potential treated Sm as Y. DFT has Sm with its 4f shell in the core, so the edges leave out any 4f levels.", "By our own rule, a cell is partly crystallised if its cations' strongest Bragg peak is over half a perfect crystal's. Glassy ones have 0.15 to 0.4 of it, and some lie between.", "The hybrid's gaps of these glasses can miss those of real films by about 2 eV either way. Silica's is 9.9 eV against a measured 8.9 (Afanas'ev and Stesmans, 2000), and MgO's barriers on GaN are 2.3 eV for holes and 0.1 for electrons, against a measured 1.2 and 2.8 (Supardan and colleagues, 2019)."], "against_photoemission": "This very pair wasn't compared. In the check's HfO₂ on GaN, the barrier for holes is 0.31 eV above the median of 2 series of measurements (whose values span 1.3 eV). This design may miss by another amount.", "quench_ps": 13.8, "partly_crystallised": false, "strongest_bragg_peak_of_the_cations": 0.357, "barriers_ev": {"electrons": 2.151, "holes": 0.733}, "r2scan_gap_at_one_k_point_ev": 2.344, "largest_force_left_ev_angstrom": 0.497, "structure_from_learned_potential": {"lattice_angstrom": [[9.567, 5.524, 0.0], [-9.567, 5.524, 0.0], [0.0, 0.0, 44.543]], "sites_fractional": [["Ga", 0.0005, 0.4997, 0.6284], ["Ga", 0.1665, 0.8335, 0.6313], ["Ga", 0.0005, 0.0007, 0.6305], ["Ga", 0.1655, 0.3348, 0.6294], ["Ga", 0.3323, 0.6683, 0.6311], ["Ga", 0.3289, 0.1662, 0.631], ["Ga", 0.5014, 0.5012, 0.6223], ["Ga", 0.6674, 0.8353, 0.631], ["Ga", 0.497, 0.9993, 0.629], ["Ga", 0.6706, 0.3357, 0.6302], ["Ga", 0.8379, 0.6669, 0.6297], ["Ga", 0.8316, 0.1662, 0.6287], ["N", 0.1679, 0.668, 0.6154], ["N", 0.3327, 0.0019, 0.6152], ["N", 0.1653, 0.1685, 0.6155], ["N", 0.3338, 0.5015, 0.6155], ["N", 0.4994, 0.8328, 0.6161], ["N", 0.5006, 0.3328, 0.6162], ["N", 0.6695, 0.6683, 0.6155], ["N", 0.8327, 0.9994, 0.6154], ["N", 0.6648, 0.1663, 0.6155], ["N", 0.8339, 0.5004, 0.6145], ["N", 0.0012, 0.8355, 0.6157], ["N", 0.9984, 0.332, 0.6145], ["Ga", 0.167, 0.6676, 0.5718], ["Ga", 0.3328, 0.9998, 0.5718], ["Ga", 0.1663, 0.1664, 0.5718], ["Ga", 0.3316, 0.5003, 0.5709], ["Ga", 0.4999, 0.8332, 0.572], ["Ga", 0.4999, 0.331, 0.5712], ["Ga", 0.6691, 0.6689, 0.571], ["Ga", 0.8337, 1.0, 0.5717], ["Ga", 0.6664, 0.1664, 0.5716], ["Ga", 0.8336, 0.5001, 0.5713], ["Ga", 0.001, 0.8341, 0.572], ["Ga", 0.9995, 0.333, 0.5711], ["N", 0.0, 0.5, 0.5572], ["N", 0.1667, 0.8333, 0.5572], ["N", 0.0, 0.0, 0.5572], ["N", 0.1667, 0.3333, 0.5572], ["N", 0.3333, 0.6667, 0.5572], ["N", 0.3333, 0.1667, 0.5572], ["N", 0.5, 0.5, 0.5572], ["N", 0.6667, 0.8333, 0.5572], ["N", 0.5, 0.0, 0.5572], ["N", 0.6667, 0.3333, 0.5572], ["N", 0.8333, 0.6667, 0.5572], ["N", 0.8333, 0.1667, 0.5572], ["Ga", 0.0, 0.5, 0.5133], ["Ga", 0.1667, 0.8333, 0.5133], ["Ga", 0.0, 0.0, 0.5133], ["Ga", 0.1667, 0.3333, 0.5133], ["Ga", 0.3333, 0.6667, 0.5133], ["Ga", 0.3333, 0.1667, 0.5133], ["Ga", 0.5, 0.5, 0.5133], ["Ga", 0.6667, 0.8333, 0.5133], ["Ga", 0.5, 0.0, 0.5133], ["Ga", 0.6667, 0.3333, 0.5133], ["Ga", 0.8333, 0.6667, 0.5133], ["Ga", 0.8333, 0.1667, 0.5133], ["N", 0.1667, 0.6667, 0.4989], ["N", 0.3333, 1.0, 0.4989], ["N", 0.1667, 0.1667, 0.4989], ["N", 0.3333, 0.5, 0.4989], ["N", 0.5, 0.8333, 0.4989], ["N", 0.5, 0.3333, 0.4989], ["N", 0.6667, 0.6667, 0.4989], ["N", 0.8333, 1.0, 0.4989], ["N", 0.6667, 0.1667, 0.4989], ["N", 0.8333, 0.5, 0.4989], ["N", 0.0, 0.8333, 0.4989], ["N", 1.0, 0.3333, 0.4989], ["Ga", 0.1667, 0.6667, 0.455], ["Ga", 0.3333, 1.0, 0.455], ["Ga", 0.1667, 0.1667, 0.455], ["Ga", 0.3333, 0.5, 0.455], ["Ga", 0.5, 0.8333, 0.455], ["Ga", 0.5, 0.3333, 0.455], ["Ga", 0.6667, 0.6667, 0.455], ["Ga", 0.8333, 1.0, 0.455], ["Ga", 0.6667, 0.1667, 0.455], ["Ga", 0.8333, 0.5, 0.455], ["Ga", 0.0, 0.8333, 0.455], ["Ga", 1.0, 0.3333, 0.455], ["N", 0.0, 0.5, 0.4406], ["N", 0.1667, 0.8333, 0.4406], ["N", 0.0, 0.0, 0.4406], ["N", 0.1667, 0.3333, 0.4406], ["N", 0.3333, 0.6667, 0.4406], ["N", 0.3333, 0.1667, 0.4406], ["N", 0.5, 0.5, 0.4406], ["N", 0.6667, 0.8333, 0.4406], ["N", 0.5, 0.0, 0.4406], ["N", 0.6667, 0.3333, 0.4406], ["N", 0.8333, 0.6667, 0.4406], ["N", 0.8333, 0.1667, 0.4406], ["Ga", 0.0, 0.5, 0.3967], ["Ga", 0.1667, 0.8333, 0.3967], ["Ga", 0.0, 0.0, 0.3967], ["Ga", 0.1667, 0.3333, 0.3967], ["Ga", 0.3333, 0.6667, 0.3967], ["Ga", 0.3333, 0.1667, 0.3967], ["Ga", 0.5, 0.5, 0.3967], ["Ga", 0.6667, 0.8333, 0.3967], ["Ga", 0.5, 0.0, 0.3967], ["Ga", 0.6667, 0.3333, 0.3967], ["Ga", 0.8333, 0.6667, 0.3967], ["Ga", 0.8333, 0.1667, 0.3967], ["N", 0.1667, 0.6667, 0.3823], ["N", 0.3333, 1.0, 0.3823], ["N", 0.1667, 0.1667, 0.3823], ["N", 0.3333, 0.5, 0.3823], ["N", 0.5, 0.8333, 0.3823], ["N", 0.5, 0.3333, 0.3823], ["N", 0.6667, 0.6667, 0.3823], ["N", 0.8333, 1.0, 0.3823], ["N", 0.6667, 0.1667, 0.3823], ["N", 0.8333, 0.5, 0.3823], ["N", 0.0, 0.8333, 0.3823], ["N", 1.0, 0.3333, 0.3823], ["H", 0.3333, 1.0, 0.3594], ["H", 0.1667, 0.1667, 0.3594], ["H", 0.3333, 0.5, 0.3594], ["H", 0.5, 0.8333, 0.3594], ["H", 0.6667, 0.6667, 0.3594], ["H", 0.6667, 0.1667, 0.3594], ["H", 0.8333, 0.5, 0.3594], ["H", 0.0, 0.8333, 0.3594], ["H", 1.0, 0.3333, 0.3594], ["Ga", 0.0021, 0.4994, 0.0024], ["Ga", 0.1701, 0.8343, 0.0018], ["Ga", 0.0083, 0.0048, 0.0002], ["Ga", 0.1729, 0.3338, 0.0008], ["Ga", 0.3344, 0.6663, 0.9988], ["Ga", 0.3369, 0.1678, 0.9992], ["Ga", 0.5024, 0.4985, 0.9988], ["Ga", 0.669, 0.832, 0.0006], ["Ga", 0.5041, 0.0006, 0.0004], ["Ga", 0.6698, 0.3324, 0.9984], ["Ga", 0.8372, 0.6653, 0.0025], ["Ga", 0.8358, 0.1663, 0.0019], ["N", 0.1697, 0.6666, 0.0151], ["N", 0.3378, 0.0021, 0.0146], ["N", 0.1722, 0.1682, 0.0149], ["N", 0.3363, 0.5017, 0.0141], ["N", 0.502, 0.8323, 0.0137], ["N", 0.5036, 0.3324, 0.0135], ["N", 0.6688, 0.6655, 0.0148], ["N", 0.837, 0.9992, 0.0143], ["N", 0.6691, 0.1673, 0.0148], ["N", 0.8343, 0.4974, 0.015], ["N", 0.0036, 0.8356, 0.0149], ["N", 0.0046, 0.3327, 0.015], ["Ga", 0.1677, 0.6668, 0.0586], ["Ga", 0.3343, 0.001, 0.0583], ["Ga", 0.1677, 0.1669, 0.0585], ["Ga", 0.334, 0.5006, 0.0579], ["Ga", 0.5, 0.833, 0.058], ["Ga", 0.5006, 0.3333, 0.0576], ["Ga", 0.6662, 0.6661, 0.0584], ["Ga", 0.8339, 0.9996, 0.0583], ["Ga", 0.6667, 0.1672, 0.0584], ["Ga", 0.8328, 0.4989, 0.0587], ["Ga", 0.0007, 0.834, 0.0587], ["Ga", 0.001, 0.3332, 0.0587], ["N", 0.0, 0.5, 0.0727], ["N", 0.1667, 0.8333, 0.0727], ["N", 0.0, 0.0, 0.0727], ["N", 0.1667, 0.3333, 0.0727], ["N", 0.3333, 0.6667, 0.0727], ["N", 0.3333, 0.1667, 0.0727], ["N", 0.5, 0.5, 0.0727], ["N", 0.6667, 0.8333, 0.0727], ["N", 0.5, 0.0, 0.0727], ["N", 0.6667, 0.3333, 0.0727], ["N", 0.8333, 0.6667, 0.0727], ["N", 0.8333, 0.1667, 0.0727], ["Ga", 0.0, 0.5, 0.1166], ["Ga", 0.1667, 0.8333, 0.1166], ["Ga", 0.0, 0.0, 0.1166], ["Ga", 0.1667, 0.3333, 0.1166], ["Ga", 0.3333, 0.6667, 0.1166], ["Ga", 0.3333, 0.1667, 0.1166], ["Ga", 0.5, 0.5, 0.1166], ["Ga", 0.6667, 0.8333, 0.1166], ["Ga", 0.5, 0.0, 0.1166], ["Ga", 0.6667, 0.3333, 0.1166], ["Ga", 0.8333, 0.6667, 0.1166], ["Ga", 0.8333, 0.1667, 0.1166], ["N", 0.1667, 0.6667, 0.131], ["N", 0.3333, 1.0, 0.131], ["N", 0.1667, 0.1667, 0.131], ["N", 0.3333, 0.5, 0.131], ["N", 0.5, 0.8333, 0.131], ["N", 0.5, 0.3333, 0.131], ["N", 0.6667, 0.6667, 0.131], ["N", 0.8333, 1.0, 0.131], ["N", 0.6667, 0.1667, 0.131], ["N", 0.8333, 0.5, 0.131], ["N", 0.0, 0.8333, 0.131], ["N", 1.0, 0.3333, 0.131], ["Ga", 0.1667, 0.6667, 0.1749], ["Ga", 0.3333, 1.0, 0.1749], ["Ga", 0.1667, 0.1667, 0.1749], ["Ga", 0.3333, 0.5, 0.1749], ["Ga", 0.5, 0.8333, 0.1749], ["Ga", 0.5, 0.3333, 0.1749], ["Ga", 0.6667, 0.6667, 0.1749], ["Ga", 0.8333, 1.0, 0.1749], ["Ga", 0.6667, 0.1667, 0.1749], ["Ga", 0.8333, 0.5, 0.1749], ["Ga", 0.0, 0.8333, 0.1749], ["Ga", 1.0, 0.3333, 0.1749], ["N", 0.0, 0.5, 0.1893], ["N", 0.1667, 0.8333, 0.1893], ["N", 0.0, 0.0, 0.1893], ["N", 0.1667, 0.3333, 0.1893], ["N", 0.3333, 0.6667, 0.1893], ["N", 0.3333, 0.1667, 0.1893], ["N", 0.5, 0.5, 0.1893], ["N", 0.6667, 0.8333, 0.1893], ["N", 0.5, 0.0, 0.1893], ["N", 0.6667, 0.3333, 0.1893], ["N", 0.8333, 0.6667, 0.1893], ["N", 0.8333, 0.1667, 0.1893], ["Ga", 0.0, 0.5, 0.2332], ["Ga", 0.1667, 0.8333, 0.2332], ["Ga", 0.0, 0.0, 0.2332], ["Ga", 0.1667, 0.3333, 0.2332], ["Ga", 0.3333, 0.6667, 0.2332], ["Ga", 0.3333, 0.1667, 0.2332], ["Ga", 0.5, 0.5, 0.2332], ["Ga", 0.6667, 0.8333, 0.2332], ["Ga", 0.5, 0.0, 0.2332], ["Ga", 0.6667, 0.3333, 0.2332], ["Ga", 0.8333, 0.6667, 0.2332], ["Ga", 0.8333, 0.1667, 0.2332], ["N", 0.1667, 0.6667, 0.2476], ["N", 0.3333, 1.0, 0.2476], ["N", 0.1667, 0.1667, 0.2476], ["N", 0.3333, 0.5, 0.2476], ["N", 0.5, 0.8333, 0.2476], ["N", 0.5, 0.3333, 0.2476], ["N", 0.6667, 0.6667, 0.2476], ["N", 0.8333, 1.0, 0.2476], ["N", 0.6667, 0.1667, 0.2476], ["N", 0.8333, 0.5, 0.2476], ["N", 0.0, 0.8333, 0.2476], ["N", 1.0, 0.3333, 0.2476], ["H", 0.3333, 1.0, 0.2705], ["H", 0.1667, 0.1667, 0.2705], ["H", 0.3333, 0.5, 0.2705], ["H", 0.5, 0.8333, 0.2705], ["H", 0.6667, 0.6667, 0.2705], ["H", 0.6667, 0.1667, 0.2705], ["H", 0.8333, 0.5, 0.2705], ["H", 0.0, 0.8333, 0.2705], ["H", 1.0, 0.3333, 0.2705], ["Hf", 0.0522, 0.2284, 0.8186], ["O", 0.6645, 0.8216, 0.6716], ["O", 0.0946, 0.657, 0.8489], ["O", 0.0373, 0.5789, 0.7222], ["O", 0.2584, 0.8257, 0.9058], ["Hf", 0.2667, 0.8023, 0.8295], ["O", 0.8427, 0.3326, 0.9111], ["O", 0.0111, 0.498, 0.9608], ["O", 0.8501, 0.6701, 0.9608], ["Hf", 0.9901, 0.174, 0.6928], ["O", 0.2787, 0.2627, 0.8255], ["O", 0.1436, 0.3955, 0.8481], ["O", 0.4192, 0.604, 0.8197], ["O", 0.6888, 0.3378, 0.9569], ["Sm", 0.9385, 0.3605, 0.7601], ["O", 0.6777, 0.8243, 0.9584], ["O", 0.4778, 0.4969, 0.77], ["O", 0.7139, 0.8384, 0.8559], ["O", 0.0637, 0.3356, 0.7232], ["O", 0.9775, 0.6316, 0.9102], ["O", 0.8681, 0.6925, 0.8535], ["O", 0.2987, 0.9169, 0.7333], ["O", 0.6956, 0.3416, 0.6711], ["Hf", 0.6612, 0.1653, 0.6988], ["O", 0.5603, 0.2146, 0.8374], ["O", 0.014, 0.0048, 0.9583], ["O", 0.3162, 0.3193, 0.8938], ["O", 0.5293, 0.4473, 0.8457], ["Sm", 0.5203, 0.3417, 0.801], ["Hf", 0.8486, 0.5057, 0.6977], ["Sm", 0.1438, 0.7384, 0.7573], ["Hf", 0.6807, 0.1429, 0.9294], ["O", 0.3289, 0.6684, 0.9567], ["Hf", 0.6747, 0.617, 0.8706], ["O", 0.6726, 0.2581, 0.7815], ["Sm", 0.0732, 0.8332, 0.8806], ["O", 0.8381, 0.1809, 0.9604], ["O", 0.9887, 0.0088, 0.6721], ["Hf", 0.864, 0.9784, 0.7683], ["O", 0.4242, 0.8204, 0.8513], ["Hf", 0.3441, 0.4473, 0.8552], ["O", 0.4935, 0.0035, 0.6715], ["Hf", 0.6879, 0.6456, 0.7607], ["O", 0.6627, 0.4366, 0.8921], ["O", 0.1492, 0.3454, 0.6704], ["Hf", 0.7839, 0.5017, 0.9282], ["O", 0.3049, 0.6191, 0.734], ["Hf", 0.3315, 0.5563, 0.7765], ["O", 0.8741, 0.1873, 0.8489], ["Hf", 0.0082, 0.331, 0.9368], ["Hf", 0.8708, 0.0278, 0.876], ["O", 0.3597, 0.1135, 0.7879], ["O", 0.7328, 0.5546, 0.7964], ["O", 0.1521, 0.3937, 0.7857], ["O", 0.0203, 0.191, 0.9075], ["Hf", 0.7157, 0.1977, 0.8201], ["Hf", 0.5684, 0.8148, 0.8258], ["O", 0.4809, 0.6048, 0.8821], ["Hf", 0.9154, 0.6068, 0.8163], ["O", 0.2237, 0.0451, 0.9051], ["O", 0.8266, 0.1613, 0.6712], ["Hf", 0.8479, 0.8341, 0.9404], ["Sm", 0.8248, 0.8118, 0.7009], ["O", 0.613, 0.002, 0.7275], ["O", 0.3177, 0.162, 0.6715], ["O", 0.1859, 0.85, 0.6715], ["O", 0.5112, 0.1238, 0.9077], ["O", 0.7115, 0.661, 0.9148], ["O", 0.3166, 0.1493, 0.9575], ["Sm", 0.5027, 0.7946, 0.7047], ["O", 0.2502, 0.9655, 0.8471], ["O", 0.629, 0.7328, 0.728], ["O", 0.5128, 0.0166, 0.9587], ["O", 0.8488, 0.4139, 0.8328], ["O", 0.028, 0.0598, 0.8446], ["O", 0.6912, 0.8143, 0.7885], ["O", 0.89, 0.8231, 0.7529], ["O", 0.8452, 0.6597, 0.6707], ["Sm", 0.4951, 0.0497, 0.7618], ["O", 0.3139, 0.7455, 0.7887], ["Hf", 0.1891, 0.0445, 0.8122], ["O", 0.0548, 0.0785, 0.7866], ["O", 0.5924, 0.9942, 0.8069], ["Hf", 0.1588, 0.5155, 0.6983], ["O", 0.8042, 0.3265, 0.7217], ["O", 0.1017, 0.8251, 0.8008], ["O", 0.5031, 0.1659, 0.7193], ["O", 0.8883, 0.0381, 0.7258], ["Hf", 0.3394, 0.9967, 0.9338], ["Hf", 0.3321, 0.0152, 0.6931], ["O", 0.1383, 0.4958, 0.9096], ["Sm", 0.4641, 0.2417, 0.8761], ["O", 0.0043, 0.5008, 0.6694], ["Hf", 0.1612, 0.6634, 0.9335], ["O", 0.7617, 0.577, 0.7269], ["O", 0.1905, 0.8332, 0.9608], ["O", 0.9319, 0.9075, 0.9001], ["O", 0.1613, 0.3134, 0.9587], ["O", 0.4936, 0.4968, 0.9586], ["Hf", 0.1888, 0.1856, 0.9261], ["O", 0.8791, 0.1726, 0.79], ["Sm", 0.9888, 0.4359, 0.8697], ["Sm", 0.4955, 0.6457, 0.9312], ["O", 0.7265, 0.0243, 0.9049], ["O", 0.9997, 0.5529, 0.7831], ["O", 0.3278, 0.6524, 0.6724]]}, "structure_after_r2scan": {"lattice_angstrom": [[9.567, 5.524, 0.0], [-9.567, 5.524, 0.0], [0.0, 0.0, 44.543]], "sites_fractional": [["Ga", 0.0007, 0.4997, 0.6283], ["Ga", 0.1648, 0.8338, 0.6315], ["Ga", 0.0012, 0.0028, 0.6299], ["Ga", 0.1659, 0.3349, 0.6295], ["Ga", 0.3313, 0.6685, 0.6304], ["Ga", 0.3293, 0.1666, 0.631], ["Ga", 0.5009, 0.5013, 0.6227], ["Ga", 0.667, 0.8351, 0.6301], ["Ga", 0.4971, 0.9998, 0.6291], ["Ga", 0.6702, 0.3359, 0.6302], ["Ga", 0.8365, 0.6656, 0.6286], ["Ga", 0.8312, 0.1665, 0.6292], ["N", 0.1669, 0.669, 0.6152], ["N", 0.3322, 0.0014, 0.6153], ["N", 0.1668, 0.1697, 0.6152], ["N", 0.3335, 0.5017, 0.6153], ["N", 0.499, 0.8335, 0.6157], ["N", 0.5006, 0.3331, 0.6161], ["N", 0.6686, 0.6679, 0.615], ["N", 0.8327, 0.0007, 0.6152], ["N", 0.6648, 0.1665, 0.6155], ["N", 0.8338, 0.4992, 0.6142], ["N", 0.0004, 0.8361, 0.6155], ["N", 0.9985, 0.3317, 0.6146], ["Ga", 0.1667, 0.6678, 0.5719], ["Ga", 0.3327, 0.9997, 0.572], ["Ga", 0.1666, 0.1668, 0.5718], ["Ga", 0.3315, 0.5002, 0.571], ["Ga", 0.4998, 0.8335, 0.572], ["Ga", 0.4999, 0.3311, 0.5714], ["Ga", 0.6688, 0.6687, 0.5709], ["Ga", 0.8337, 0.0004, 0.5718], ["Ga", 0.6665, 0.1664, 0.5718], ["Ga", 0.8335, 0.4998, 0.5712], ["Ga", 0.0011, 0.8344, 0.5719], ["Ga", 0.9994, 0.3329, 0.5714], ["N", 0.0, 0.5, 0.5572], ["N", 0.1667, 0.8333, 0.5572], ["N", 0.0, 0.0, 0.5572], ["N", 0.1667, 0.3333, 0.5572], ["N", 0.3333, 0.6667, 0.5572], ["N", 0.3333, 0.1667, 0.5572], ["N", 0.5, 0.5, 0.5572], ["N", 0.6667, 0.8333, 0.5572], ["N", 0.5, 0.0, 0.5572], ["N", 0.6667, 0.3333, 0.5572], ["N", 0.8333, 0.6667, 0.5572], ["N", 0.8333, 0.1667, 0.5572], ["Ga", 0.0, 0.5, 0.5133], ["Ga", 0.1667, 0.8333, 0.5133], ["Ga", 0.0, 0.0, 0.5133], ["Ga", 0.1667, 0.3333, 0.5133], ["Ga", 0.3333, 0.6667, 0.5133], ["Ga", 0.3333, 0.1667, 0.5133], ["Ga", 0.5, 0.5, 0.5133], ["Ga", 0.6667, 0.8333, 0.5133], ["Ga", 0.5, 0.0, 0.5133], ["Ga", 0.6667, 0.3333, 0.5133], ["Ga", 0.8333, 0.6667, 0.5133], ["Ga", 0.8333, 0.1667, 0.5133], ["N", 0.1667, 0.6667, 0.4989], ["N", 0.3333, 1.0, 0.4989], ["N", 0.1667, 0.1667, 0.4989], ["N", 0.3333, 0.5, 0.4989], ["N", 0.5, 0.8333, 0.4989], ["N", 0.5, 0.3333, 0.4989], ["N", 0.6667, 0.6667, 0.4989], ["N", 0.8333, 1.0, 0.4989], ["N", 0.6667, 0.1667, 0.4989], ["N", 0.8333, 0.5, 0.4989], ["N", 0.0, 0.8333, 0.4989], ["N", 1.0, 0.3333, 0.4989], ["Ga", 0.1667, 0.6667, 0.455], ["Ga", 0.3333, 1.0, 0.455], ["Ga", 0.1667, 0.1667, 0.455], ["Ga", 0.3333, 0.5, 0.455], ["Ga", 0.5, 0.8333, 0.455], ["Ga", 0.5, 0.3333, 0.455], ["Ga", 0.6667, 0.6667, 0.455], ["Ga", 0.8333, 1.0, 0.455], ["Ga", 0.6667, 0.1667, 0.455], ["Ga", 0.8333, 0.5, 0.455], ["Ga", 0.0, 0.8333, 0.455], ["Ga", 1.0, 0.3333, 0.455], ["N", 0.0, 0.5, 0.4406], ["N", 0.1667, 0.8333, 0.4406], ["N", 0.0, 0.0, 0.4406], ["N", 0.1667, 0.3333, 0.4406], ["N", 0.3333, 0.6667, 0.4406], ["N", 0.3333, 0.1667, 0.4406], ["N", 0.5, 0.5, 0.4406], ["N", 0.6667, 0.8333, 0.4406], ["N", 0.5, 0.0, 0.4406], ["N", 0.6667, 0.3333, 0.4406], ["N", 0.8333, 0.6667, 0.4406], ["N", 0.8333, 0.1667, 0.4406], ["Ga", 0.0, 0.5, 0.3967], ["Ga", 0.1667, 0.8333, 0.3967], ["Ga", 0.0, 0.0, 0.3967], ["Ga", 0.1667, 0.3333, 0.3967], ["Ga", 0.3333, 0.6667, 0.3967], ["Ga", 0.3333, 0.1667, 0.3967], ["Ga", 0.5, 0.5, 0.3967], ["Ga", 0.6667, 0.8333, 0.3967], ["Ga", 0.5, 0.0, 0.3967], ["Ga", 0.6667, 0.3333, 0.3967], ["Ga", 0.8333, 0.6667, 0.3967], ["Ga", 0.8333, 0.1667, 0.3967], ["N", 0.1667, 0.6667, 0.3823], ["N", 0.3333, 1.0, 0.3823], ["N", 0.1667, 0.1667, 0.3823], ["N", 0.3333, 0.5, 0.3823], ["N", 0.5, 0.8333, 0.3823], ["N", 0.5, 0.3333, 0.3823], ["N", 0.6667, 0.6667, 0.3823], ["N", 0.8333, 1.0, 0.3823], ["N", 0.6667, 0.1667, 0.3823], ["N", 0.8333, 0.5, 0.3823], ["N", 0.0, 0.8333, 0.3823], ["N", 1.0, 0.3333, 0.3823], ["H", 0.3333, 1.0, 0.3594], ["H", 0.1667, 0.1667, 0.3594], ["H", 0.3333, 0.5, 0.3594], ["H", 0.5, 0.8333, 0.3594], ["H", 0.6667, 0.6667, 0.3594], ["H", 0.6667, 0.1667, 0.3594], ["H", 0.8333, 0.5, 0.3594], ["H", 0.0, 0.8333, 0.3594], ["H", 1.0, 0.3333, 0.3594], ["Ga", 0.0011, 0.4985, 0.0025], ["Ga", 0.1688, 0.8336, 0.002], ["Ga", 0.0062, 0.003, 0.0002], ["Ga", 0.1722, 0.333, 0.0012], ["Ga", 0.3333, 0.666, 0.9996], ["Ga", 0.3356, 0.1667, 0.9996], ["Ga", 0.5017, 0.4966, 0.999], ["Ga", 0.6677, 0.8306, 0.0003], ["Ga", 0.5034, 1.0, 0.0008], ["Ga", 0.6686, 0.3315, 0.9985], ["Ga", 0.8369, 0.6643, 0.0024], ["Ga", 0.8348, 0.1654, 0.0021], ["N", 0.1684, 0.666, 0.0154], ["N", 0.3371, 0.0012, 0.0148], ["N", 0.1707, 0.1669, 0.0151], ["N", 0.3361, 0.5011, 0.0144], ["N", 0.5018, 0.832, 0.014], ["N", 0.5028, 0.3308, 0.0139], ["N", 0.6684, 0.6645, 0.0147], ["N", 0.8352, 0.9979, 0.0144], ["N", 0.6687, 0.167, 0.0149], ["N", 0.8334, 0.4965, 0.0151], ["N", 0.0027, 0.8346, 0.0152], ["N", 0.0039, 0.3319, 0.0152], ["Ga", 0.1674, 0.6668, 0.0587], ["Ga", 0.3342, 0.0009, 0.0583], ["Ga", 0.1674, 0.1666, 0.0585], ["Ga", 0.334, 0.5005, 0.058], ["Ga", 0.5002, 0.8331, 0.058], ["Ga", 0.5005, 0.333, 0.0577], ["Ga", 0.6663, 0.666, 0.0582], ["Ga", 0.8335, 0.9993, 0.0582], ["Ga", 0.6666, 0.1673, 0.0583], ["Ga", 0.8326, 0.4989, 0.0586], ["Ga", 0.0004, 0.8338, 0.0586], ["Ga", 0.0009, 0.3332, 0.0587], ["N", 0.0, 0.5, 0.0727], ["N", 0.1667, 0.8333, 0.0727], ["N", 0.0, 0.0, 0.0727], ["N", 0.1667, 0.3333, 0.0727], ["N", 0.3333, 0.6667, 0.0727], ["N", 0.3333, 0.1667, 0.0727], ["N", 0.5, 0.5, 0.0727], ["N", 0.6667, 0.8333, 0.0727], ["N", 0.5, 0.0, 0.0727], ["N", 0.6667, 0.3333, 0.0727], ["N", 0.8333, 0.6667, 0.0727], ["N", 0.8333, 0.1667, 0.0727], ["Ga", 0.0, 0.5, 0.1166], ["Ga", 0.1667, 0.8333, 0.1166], ["Ga", 0.0, 0.0, 0.1166], ["Ga", 0.1667, 0.3333, 0.1166], ["Ga", 0.3333, 0.6667, 0.1166], ["Ga", 0.3333, 0.1667, 0.1166], ["Ga", 0.5, 0.5, 0.1166], ["Ga", 0.6667, 0.8333, 0.1166], ["Ga", 0.5, 0.0, 0.1166], ["Ga", 0.6667, 0.3333, 0.1166], ["Ga", 0.8333, 0.6667, 0.1166], ["Ga", 0.8333, 0.1667, 0.1166], ["N", 0.1667, 0.6667, 0.131], ["N", 0.3333, 1.0, 0.131], ["N", 0.1667, 0.1667, 0.131], ["N", 0.3333, 0.5, 0.131], ["N", 0.5, 0.8333, 0.131], ["N", 0.5, 0.3333, 0.131], ["N", 0.6667, 0.6667, 0.131], ["N", 0.8333, 1.0, 0.131], ["N", 0.6667, 0.1667, 0.131], ["N", 0.8333, 0.5, 0.131], ["N", 0.0, 0.8333, 0.131], ["N", 1.0, 0.3333, 0.131], ["Ga", 0.1667, 0.6667, 0.1749], ["Ga", 0.3333, 1.0, 0.1749], ["Ga", 0.1667, 0.1667, 0.1749], ["Ga", 0.3333, 0.5, 0.1749], ["Ga", 0.5, 0.8333, 0.1749], ["Ga", 0.5, 0.3333, 0.1749], ["Ga", 0.6667, 0.6667, 0.1749], ["Ga", 0.8333, 1.0, 0.1749], ["Ga", 0.6667, 0.1667, 0.1749], ["Ga", 0.8333, 0.5, 0.1749], ["Ga", 0.0, 0.8333, 0.1749], ["Ga", 1.0, 0.3333, 0.1749], ["N", 0.0, 0.5, 0.1893], ["N", 0.1667, 0.8333, 0.1893], ["N", 0.0, 0.0, 0.1893], ["N", 0.1667, 0.3333, 0.1893], ["N", 0.3333, 0.6667, 0.1893], ["N", 0.3333, 0.1667, 0.1893], ["N", 0.5, 0.5, 0.1893], ["N", 0.6667, 0.8333, 0.1893], ["N", 0.5, 0.0, 0.1893], ["N", 0.6667, 0.3333, 0.1893], ["N", 0.8333, 0.6667, 0.1893], ["N", 0.8333, 0.1667, 0.1893], ["Ga", 0.0, 0.5, 0.2332], ["Ga", 0.1667, 0.8333, 0.2332], ["Ga", 0.0, 0.0, 0.2332], ["Ga", 0.1667, 0.3333, 0.2332], ["Ga", 0.3333, 0.6667, 0.2332], ["Ga", 0.3333, 0.1667, 0.2332], ["Ga", 0.5, 0.5, 0.2332], ["Ga", 0.6667, 0.8333, 0.2332], ["Ga", 0.5, 0.0, 0.2332], ["Ga", 0.6667, 0.3333, 0.2332], ["Ga", 0.8333, 0.6667, 0.2332], ["Ga", 0.8333, 0.1667, 0.2332], ["N", 0.1667, 0.6667, 0.2476], ["N", 0.3333, 1.0, 0.2476], ["N", 0.1667, 0.1667, 0.2476], ["N", 0.3333, 0.5, 0.2476], ["N", 0.5, 0.8333, 0.2476], ["N", 0.5, 0.3333, 0.2476], ["N", 0.6667, 0.6667, 0.2476], ["N", 0.8333, 1.0, 0.2476], ["N", 0.6667, 0.1667, 0.2476], ["N", 0.8333, 0.5, 0.2476], ["N", 0.0, 0.8333, 0.2476], ["N", 1.0, 0.3333, 0.2476], ["H", 0.3333, 1.0, 0.2705], ["H", 0.1667, 0.1667, 0.2705], ["H", 0.3333, 0.5, 0.2705], ["H", 0.5, 0.8333, 0.2705], ["H", 0.6667, 0.6667, 0.2705], ["H", 0.6667, 0.1667, 0.2705], ["H", 0.8333, 0.5, 0.2705], ["H", 0.0, 0.8333, 0.2705], ["H", 1.0, 0.3333, 0.2705], ["Hf", 0.0612, 0.2328, 0.8193], ["O", 0.6644, 0.8197, 0.6704], ["O", 0.105, 0.6635, 0.8476], ["O", 0.0425, 0.5807, 0.7214], ["O", 0.26, 0.826, 0.9069], ["Hf", 0.2764, 0.807, 0.827], ["O", 0.844, 0.3296, 0.9121], ["O", 0.01, 0.496, 0.9611], ["O", 0.8548, 0.6691, 0.9608], ["Hf", 0.9902, 0.1784, 0.6929], ["O", 0.2851, 0.2623, 0.8265], ["O", 0.1536, 0.3985, 0.8486], ["O", 0.4251, 0.6, 0.8195], ["O", 0.6878, 0.3362, 0.9571], ["Sm", 0.9433, 0.3757, 0.7617], ["O", 0.6739, 0.8171, 0.9583], ["O", 0.4908, 0.5081, 0.7694], ["O", 0.7205, 0.8469, 0.8548], ["O", 0.0596, 0.3363, 0.7232], ["O", 0.979, 0.6237, 0.9092], ["O", 0.8689, 0.6856, 0.8527], ["O", 0.2951, 0.8996, 0.7319], ["O", 0.6934, 0.341, 0.6709], ["Hf", 0.6609, 0.1693, 0.7], ["O", 0.576, 0.2166, 0.8362], ["O", 0.0085, 0.9984, 0.9588], ["O", 0.3248, 0.3298, 0.895], ["O", 0.5363, 0.4433, 0.8445], ["Sm", 0.5327, 0.3421, 0.7982], ["Hf", 0.8543, 0.507, 0.6965], ["Sm", 0.0851, 0.7638, 0.7515], ["Hf", 0.6806, 0.1412, 0.9296], ["O", 0.3264, 0.6679, 0.958], ["Hf", 0.6781, 0.6038, 0.8709], ["O", 0.6811, 0.2526, 0.7802], ["Sm", 0.0787, 0.8368, 0.8796], ["O", 0.8381, 0.1786, 0.9608], ["O", 0.9948, 0.0187, 0.671], ["Hf", 0.874, 0.9891, 0.7687], ["O", 0.425, 0.8194, 0.8509], ["Hf", 0.3543, 0.4502, 0.8539], ["O", 0.4941, 0.0038, 0.6716], ["Hf", 0.698, 0.6554, 0.7611], ["O", 0.669, 0.4296, 0.8911], ["O", 0.1522, 0.3461, 0.6705], ["Hf", 0.7847, 0.4985, 0.9281], ["O", 0.3171, 0.6056, 0.7321], ["Hf", 0.3394, 0.5633, 0.776], ["O", 0.8834, 0.191, 0.8491], ["Hf", 0.0085, 0.3279, 0.9372], ["Hf", 0.8719, 0.026, 0.8757], ["O", 0.3595, 0.1091, 0.7871], ["O", 0.7503, 0.5578, 0.7938], ["O", 0.1615, 0.4006, 0.7866], ["O", 0.0254, 0.192, 0.908], ["Hf", 0.7285, 0.1978, 0.8193], ["Hf", 0.5694, 0.8117, 0.8256], ["O", 0.4939, 0.6086, 0.8797], ["Hf", 0.929, 0.6134, 0.816], ["O", 0.2297, 0.0518, 0.9049], ["O", 0.8249, 0.1631, 0.6715], ["Hf", 0.8453, 0.8296, 0.9404], ["Sm", 0.8347, 0.8175, 0.6996], ["O", 0.6275, 0.0094, 0.7275], ["O", 0.3235, 0.1632, 0.6714], ["O", 0.1781, 0.8516, 0.6719], ["O", 0.5109, 0.1197, 0.9082], ["O", 0.7132, 0.6512, 0.9152], ["O", 0.3151, 0.1475, 0.9581], ["Sm", 0.5024, 0.7957, 0.7046], ["O", 0.2713, 0.9768, 0.8467], ["O", 0.6412, 0.7381, 0.7278], ["O", 0.5122, 0.0155, 0.9593], ["O", 0.8714, 0.4156, 0.8271], ["O", 0.0355, 0.0606, 0.8452], ["O", 0.7032, 0.8175, 0.788], ["O", 0.9134, 0.8373, 0.7538], ["O", 0.8412, 0.653, 0.6691], ["Sm", 0.4905, 0.025, 0.7638], ["O", 0.3561, 0.7652, 0.789], ["Hf", 0.1945, 0.0488, 0.8127], ["O", 0.0647, 0.0862, 0.7868], ["O", 0.6082, 0.9953, 0.8078], ["Hf", 0.1635, 0.5163, 0.6989], ["O", 0.8019, 0.3332, 0.7219], ["O", 0.1, 0.8339, 0.8028], ["O", 0.4976, 0.1584, 0.7202], ["O", 0.8982, 0.0416, 0.726], ["Hf", 0.3401, 0.9967, 0.9346], ["Hf", 0.3341, 0.0144, 0.6931], ["O", 0.1473, 0.4965, 0.9113], ["Sm", 0.449, 0.2202, 0.8736], ["O", 0.0047, 0.4983, 0.669], ["Hf", 0.1605, 0.6621, 0.9343], ["O", 0.7993, 0.6034, 0.7279], ["O", 0.1889, 0.8328, 0.9612], ["O", 0.9276, 0.9038, 0.9002], ["O", 0.1623, 0.3134, 0.9594], ["O", 0.4916, 0.485, 0.9589], ["Hf", 0.1976, 0.1942, 0.9261], ["O", 0.8891, 0.1739, 0.7901], ["Sm", 0.9942, 0.4397, 0.8702], ["Sm", 0.4845, 0.6325, 0.9303], ["O", 0.7303, 0.027, 0.9048], ["O", 0.033, 0.5878, 0.782], ["O", 0.3242, 0.6537, 0.6712]]}, "definitions": "The barrier for holes is the channel's valence edge less the insulator's, and that for electrons is the insulator's conduction edge less the channel's. By our own rule, the glass's valence edge passes over one filled level for every 20 anions, which in oxides usually puts it 0.2 to 0.7 eV under the highest, and with nitrogen can put it further. Its conduction edge passes over up to as many empty levels that are spread over fewer than ten atoms.", "run_times": ["r²SCAN and HSE06 on the channel's crystal in our DFT code (4 atoms): 11 s on 16 vCPUs (Intel Xeon).", "melt, quench and vibrations of the glass with PET-MAD, 6 runs (97 atoms): 1,700 to 1,896 s each on 4 vCPUs (AMD EPYC).", "r²SCAN relaxation of the glass in our DFT code, 6 runs (97 atoms): 146 to 876 s each on 16 vCPUs (AMD EPYC, Intel Xeon).", "levels of the glass in our DFT code, once with HSE06 and twice with dielectric-dependent PBE0, 6 runs (97 atoms): 410 to 712 s each on 16 vCPUs (AMD EPYC, Intel Xeon).", "melt and quench of the insulator on the channel with PET-MAD, 10 runs (274 atoms): 777 to 2,277 s each on 16 vCPUs (AMD EPYC, Intel Xeon).", "r²SCAN relaxation of the stack in our DFT code, 10 runs (364 atoms): 471 to 850 s each on 16 vCPUs (AMD EPYC, Intel Xeon)."]}